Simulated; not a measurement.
{"formula": "AsPSe4", "space_group": "C2/c", "property": "spin–orbit splittings at the band edges", "method": {"name": "r²SCAN with spin–orbit coupling", "program": "dft", "known_error": "In our tests on 11 semiconductors with no atom heavier than tellurium, r²SCAN's split-off energies were typically 5% under the measured ones (in Carrier and Wei, arXiv:cond-mat/0403409), while its gaps are usually too narrow, and its spin splittings have had only one test against measurement (Sakano et al., arXiv:1205.3005)."}, "notes": ["The bands, and so the gap, were made self-consistent with spin–orbit coupling, with no atom moved.", "The crystal has an inversion, which with time reversal keeps every level twofold, so no band's spins are split.", "Coordinates of k are in the reciprocal axes of the conventional cell."], "caution": "The crystal's structure or ground state is in some doubt; see the notes after the results.", "values": {"r²SCAN_gap_without_the_coupling_eV": 1.03, "r²SCAN_gap_with_the_coupling_eV": 1.01, "valence_top_at": "near k = (0.17, 0, −0.22)", "conduction_bottom_at": "near k = (0.64, 0, −0.08)", "valence_spin_splitting_meV": 0, "valence_spin_splitting_coefficient_α_eV_Å": 0, "conduction_spin_splitting_meV": 0, "conduction_spin_splitting_coefficient_α_eV_Å": 0}, "structure": {"cell": {"a": 6.422, "b": 12.097, "c": 9.537, "beta": 107.27}, "sites": [["As", "4e", 0, 0.1365, 0.25], ["P", "4e", 0, 0.6035, 0.25], ["Se", "8f", 0.0854, 0.3051, 0.5772], ["Se", "8f", 0.2047, -0.001, 0.1528]], "relaxed_in": "r²SCAN+rVV10", "starting_structure": "a calculated one from the Alexandria database"}, "ground_state": {"method": "r²SCAN+rVV10", "program": "dft", "energy_above_hull_meV_per_atom": 112, "magnetic_order": "none"}, "notes_on_the_results": {"notes": ["Without the coupling, neither edge is a threefold level that lies clear of the other bands, so no split-off energy is given.", "The remaining notes are on the crystal's structure and ground state.", "At its size, the gap in r²SCAN+rVV10 is typically 20 to 40% too narrow, by our tests, and can be under half the real one."]}, "run_times": {"this_property": ["r²SCAN single point, 2 runs (12 atoms): 10 s (24 k-points) and 21 s (120 k-points) on 4 vCPUs (AMD EPYC).", "r²SCAN single point with band energies, 3 runs (12 atoms, 24 k-points): from 10 s (bands at 69 k-points) to 11 s (bands at 55 k-points) on 16 vCPUs (AMD EPYC), summing to 32 s.", "r²SCAN single point with band energies (12 atoms, 24 k-points, bands at 15 k-points): 15 s on 4 vCPUs (AMD EPYC).", "r²SCAN+SOC single point with band energies (12 atoms, 24 k-points, with a search for the band edges over many further k-points): 15 s on 16 vCPUs (AMD EPYC).", "Together these used 16 vCPU-minutes."]}}